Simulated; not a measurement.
{"formula": "Ca4IrSn", "space_group": "C2/c", "property": "plasma frequency and Fermi velocity", "method": {"name": "r²SCAN", "program": "The DFT code and BoltzTraP2 26.3.1", "known_error": "In our tests on 28 metals, its plasma frequencies missed the measured ones by 13% in the median and were mostly too high, most of all in the magnets Fe and FeSn, at 1.7 and 2.6 times the measured."}, "notes": ["BoltzTraP2 interpolated the bands from 1256 irreducible k-points. The sums over the Fermi surface are at 300 K, without spin–orbit coupling. The plasma frequency is Drude's, unscreened. All electrons are taken to have one mean free path λ, which isn't calculated. Correlations that make electrons heavier are left out."], "values": {"plasma_frequency_eV": 1.92, "rms_fermi_velocity_1e5_m_per_s": 2.67, "resistivity_times_mean_free_path_1e-16_ohm_m2": 39.7, "lowest_plasma_frequency_eV": 1.77, "highest_plasma_frequency_eV": 2.15, "resistivity_times_mean_free_path_along_best_axis_1e-16_ohm_m2": 33.1, "resistivity_times_mean_free_path_along_worst_axis_1e-16_ohm_m2": 46.0}, "structure": {"cell": {"a": 9.133, "b": 13.992, "c": 6.137, "beta": 114.57}, "sites": [["Ca", "8f", 0.1143, 0.1663, 0.0661], ["Ca", "8f", 0.2157, 0.4368, 0.3282], ["Ir", "4e", 0, 0.0021, 0.25], ["Sn", "4e", 0, 0.6361, 0.25]], "relaxed_in": "r²SCAN", "starting_structure": "a calculated one from the Alexandria database"}, "ground_state": {"method": "r²SCAN", "program": "dft", "energy_above_hull_meV_per_atom": 39, "magnetic_order": "none"}, "notes_on_the_results": {"notes": ["The plasma frequency is 2.15 eV at 19° from [10−1], 1.82 at 5° from [101] and 1.77 along b, with a root mean square of 1.92. On their own k-mesh, these sums have 0.59 states per eV and atom at the Fermi level.", "The resistivity times λ is 33.1 × 10⁻¹⁶ Ω m² at 13° from c, 42.3 at 13° from the normal to the bc plane and 46.0 along b, with a harmonic mean of 39.7."]}, "run_times": {"this_property": ["r²SCAN single point with band energies, 7 runs (12 atoms, 144 k-points): from 14 s (bands at 69 k-points) to 73 s (bands at 1,256 k-points) on 16 vCPUs (AMD EPYC), summing to 3.7 min.", "BoltzTraP2, band interpolation and Boltzmann transport, 4 runs (12 atoms, 5 bands): from 2 s (69 irreducible k-points) to 7 s (1,256 irreducible k-points) on 4 vCPUs (AMD EPYC), summing to 14 s.", "Together these used 60 vCPU-minutes."]}}